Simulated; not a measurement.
{"series": "Guests between the atoms in MoTe2 (P6_3/mmc)", "what_changes": "the guest", "about": "These values are gathered from the members' own records, and the series may have further members that aren't given here. A pair of members is compared in the methods that have both. The methods disagree on it if two put it in opposite orders, each by more than any stated margin, and it's otherwise too close to tell if one is within that margin. Signs are counted likewise. A percentage is null where the mean size is within the margin. Agreement between methods doesn't show that they're right.", "quantities": [{"quantity": "the donor level, at which it stops being positive, in eV below the conduction-band bottom", "methods_and_checks": ["Each member is one guest atom in a supercell at one k-point, corrected for the cell's size, and usually by a larger cell in r²SCAN, which in narrow gaps has four. With VASP its structures were searched for in PBEsol and relaxed in r²SCAN, with rVV10 where that is named. The hybrids HSE06 and DD-RSH-CAM, in our DFT code, start mainly from those and from each other's, and r²SCAN's levels are set against HSE06's band edges, so the three aren't independent. Spin–orbit coupling is left out. Where an element has several sites, members may be on different ones. A value that isn't settled is left out, and the members' own records have further doubts. On 104 measured levels r²SCAN was 14% of the gap off on average, which passed our mark. It missed on 3d metals on a site and in Ge. On 105 measured levels HSE06 was 13% of the gap off on average, which passed our mark. It missed on 3d metals on a site, on interstitials and in Ge. On 98 measured levels DD-RSH-CAM was 16% of the gap off on average, which passed our mark. It missed on 3d metals on a site, on interstitials, in Ge, on single acceptors, on interstitial hydrogen and on 3d metals. The tests of the method as it's run here weren't blind: the calculation, and our rules for which values count, were refined after results on those cases had been seen, though nothing was fitted to them. In earlier blind tests against measurement, all three passed our mark on hydrogen and missed it on single donors, and r²SCAN passed it on 3d metals and missed it on single acceptors. A level in the gap is never negative, so the tally of signs says nothing here."], "members": [{"member": "H", "r²SCAN+rVV10": 0.17, "HSE06": 0.41, "DD-RSH-CAM": 0.39}, {"member": "Li", "note": "A hydrogen-like model gives it in r²SCAN+rVV10. A spread carrier makes it less sure in HSE06 and DD-RSH-CAM.", "r²SCAN+rVV10": 0.03, "HSE06": 0.24, "DD-RSH-CAM": 0.25}, {"member": "B", "r²SCAN+rVV10": 0.47, "HSE06": 0.63, "DD-RSH-CAM": 0.58}, {"member": "C", "note": "It is (+2/0) in r²SCAN+rVV10 and HSE06.", "r²SCAN+rVV10": 0.82, "HSE06": 0.95, "DD-RSH-CAM": 0.84}, {"member": "N", "note": "It has no larger supercell.", "r²SCAN+rVV10": 0.71, "HSE06": 0.82, "DD-RSH-CAM": 0.77}, {"member": "O", "note": "None is counted, though there may be one, in r²SCAN+rVV10 and HSE06. It isn't settled in DD-RSH-CAM."}, {"member": "F", "note": "It is (+1/−1) in each method.", "r²SCAN+rVV10": 0.98, "HSE06": 0.99, "DD-RSH-CAM": 0.89}, {"member": "Na", "note": "A hydrogen-like model gives it in r²SCAN+rVV10. A spread carrier makes it less sure in HSE06 and DD-RSH-CAM.", "r²SCAN+rVV10": 0.03, "HSE06": 0.15, "DD-RSH-CAM": 0.16}, {"member": "Mg", "note": "A spread carrier makes it less sure in HSE06 and DD-RSH-CAM. It isn't settled in r²SCAN+rVV10.", "HSE06": 0.17, "DD-RSH-CAM": 0.17}, {"member": "Al", "note": "It is (+1/−1) in r²SCAN+rVV10. It isn't settled in HSE06.", "r²SCAN+rVV10": 0.59, "DD-RSH-CAM": 0.83}, {"member": "Si", "note": "None was found in HSE06 and DD-RSH-CAM.", "r²SCAN+rVV10": 1.09}, {"member": "P", "note": "It is (+1/−1) in r²SCAN+rVV10.", "r²SCAN+rVV10": 0.1, "HSE06": 0.29, "DD-RSH-CAM": 0.22}, {"member": "Cl", "note": "It is (+1/−1) in each method.", "r²SCAN+rVV10": 0.8, "HSE06": 0.9, "DD-RSH-CAM": 0.84}, {"member": "K", "note": "A hydrogen-like model gives it in r²SCAN+rVV10. A spread carrier makes it less sure in HSE06 and DD-RSH-CAM.", "r²SCAN+rVV10": 0.03, "HSE06": 0.18, "DD-RSH-CAM": 0.19}, {"member": "Ti", "note": "It is (+2/0) in each method. It was also given starting structures that our other runs suggested, which other members may have lacked. At a charge of 0 it has taken one Mo's site in r²SCAN+rVV10, so the atom without a site is the host's.", "r²SCAN+rVV10": 0.94, "HSE06": 1.08, "DD-RSH-CAM": 0.93}, {"member": "Cr", "note": "It is (+1/−1) in HSE06. It isn't settled in DD-RSH-CAM. It was also given starting structures that our other runs suggested, which other members may have lacked.", "r²SCAN+rVV10": 0.41, "HSE06": 0.34}, {"member": "Mn", "note": "It isn't settled in DD-RSH-CAM. It was also given starting structures that our other runs suggested, which other members may have lacked.", "r²SCAN+rVV10": 0.71, "HSE06": 0.75}, {"member": "Fe", "note": "It is (+2/−1) in DD-RSH-CAM.", "r²SCAN+rVV10": 0.54, "HSE06": 0.74, "DD-RSH-CAM": 0.37}, {"member": "Co", "r²SCAN+rVV10": 0.79, "HSE06": 0.83, "DD-RSH-CAM": 0.7}, {"member": "Ni", "note": "It isn't settled in DD-RSH-CAM.", "r²SCAN+rVV10": 0.89, "HSE06": 0.71}, {"member": "Cu", "note": "A hydrogen-like model gives it in r²SCAN+rVV10. A spread carrier makes it less sure in HSE06 and DD-RSH-CAM.", "r²SCAN+rVV10": 0.03, "HSE06": 0.25, "DD-RSH-CAM": 0.25}, {"member": "Zn", "note": "A spread carrier makes it less sure in HSE06 and DD-RSH-CAM.", "r²SCAN+rVV10": 0.38, "HSE06": 0.51, "DD-RSH-CAM": 0.46}, {"member": "As", "note": "It is (+1/−1) in each method.", "r²SCAN+rVV10": 0.32, "HSE06": 0.3, "DD-RSH-CAM": 0.26}, {"member": "Ru", "r²SCAN+rVV10": 0.62, "HSE06": 0.8, "DD-RSH-CAM": 0.78}, {"member": "Pd", "note": "None is counted, though there may be one, in each method."}, {"member": "Ag", "note": "It is probably shallower than is given in r²SCAN+rVV10. A spread carrier makes it less sure in HSE06 and DD-RSH-CAM.", "r²SCAN+rVV10": 0.07, "HSE06": 0.16, "DD-RSH-CAM": 0.16}, {"member": "Ta", "note": "It is (+1/−1) in each method. It was also given starting structures that our other runs suggested, which other members may have lacked. At a charge of +1 and −1 it has taken one Mo's site in r²SCAN+rVV10, so the atom without a site is the host's.", "r²SCAN+rVV10": 0.56, "HSE06": 0.77, "DD-RSH-CAM": 0.7}, {"member": "W", "note": "It isn't settled in DD-RSH-CAM. At a charge of −1 the larger supercell gave no usable energy for its lowest state. HSE06 isn't given the part of the larger supercell's change that it has already gained.", "r²SCAN+rVV10": 0.67, "HSE06": 0.84}, {"member": "Pt", "note": "None is counted, though there may be one, in each method."}, {"member": "Au", "note": "It is (+1/−1) in HSE06.", "r²SCAN+rVV10": 0.22, "HSE06": 0.19, "DD-RSH-CAM": 0.26}], "agreement": {"margin": 0.05, "all methods": {"on_each_member's_sign": {"agree": 22, "disagree": 0, "too_close_to_tell": 4}, "on_each_pair's_order": {"agree": 240, "disagree": 17, "too_close_to_tell": 59}}, "HSE06 against r²SCAN+rVV10": {"on_each_member's_sign": {"agree": 20, "disagree": 0, "too_close_to_tell": 4}, "on_each_pair's_order": {"agree": 220, "disagree": 11, "too_close_to_tell": 45}, "mean_difference": 0.106, "mean_absolute_difference_as_percent_of_the_mean_size": 27.8, "mean_absolute_difference_in_changes_between_members_as_percent_of_their_mean_size": 30.4}, "DD-RSH-CAM against r²SCAN+rVV10": {"on_each_member's_sign": {"agree": 17, "disagree": 0, "too_close_to_tell": 4}, "on_each_pair's_order": {"agree": 166, "disagree": 7, "too_close_to_tell": 37}, "mean_difference": 0.0776, "mean_absolute_difference_as_percent_of_the_mean_size": 26.8, "mean_absolute_difference_in_changes_between_members_as_percent_of_their_mean_size": 34.4}}}, {"quantity": "the acceptor level, at which it turns negative, in eV above the valence-band top", "methods_and_checks": ["Each member is one guest atom in a supercell at one k-point, corrected for the cell's size, and usually by a larger cell in r²SCAN, which in narrow gaps has four. With VASP its structures were searched for in PBEsol and relaxed in r²SCAN, with rVV10 where that is named. The hybrids HSE06 and DD-RSH-CAM, in our DFT code, start mainly from those and from each other's, and r²SCAN's levels are set against HSE06's band edges, so the three aren't independent. Spin–orbit coupling is left out. Where an element has several sites, members may be on different ones. A value that isn't settled is left out, and the members' own records have further doubts. On 104 measured levels r²SCAN was 14% of the gap off on average, which passed our mark. It missed on 3d metals on a site and in Ge. On 105 measured levels HSE06 was 13% of the gap off on average, which passed our mark. It missed on 3d metals on a site, on interstitials and in Ge. On 98 measured levels DD-RSH-CAM was 16% of the gap off on average, which passed our mark. It missed on 3d metals on a site, on interstitials, in Ge, on single acceptors, on interstitial hydrogen and on 3d metals. The tests of the method as it's run here weren't blind: the calculation, and our rules for which values count, were refined after results on those cases had been seen, though nothing was fitted to them. In earlier blind tests against measurement, all three passed our mark on hydrogen and missed it on single donors, and r²SCAN passed it on 3d metals and missed it on single acceptors. A level in the gap is never negative, so the tally of signs says nothing here."], "members": [{"member": "H", "note": "None was found in each method."}, {"member": "Li", "note": "None was found in each method."}, {"member": "B", "r²SCAN+rVV10": 0.8, "HSE06": 0.67, "DD-RSH-CAM": 0.69}, {"member": "C", "note": "It is (0/−2) in HSE06 and DD-RSH-CAM. None is counted, though there may be one, in r²SCAN+rVV10.", "HSE06": 1.16, "DD-RSH-CAM": 1.11}, {"member": "N", "note": "It has no larger supercell.", "r²SCAN+rVV10": 0.9, "HSE06": 0.74, "DD-RSH-CAM": 0.7}, {"member": "O", "note": "It isn't settled in DD-RSH-CAM.", "r²SCAN+rVV10": 1.18, "HSE06": 1.09}, {"member": "F", "note": "It is (+1/−1) in each method.", "r²SCAN+rVV10": 0.21, "HSE06": 0.22, "DD-RSH-CAM": 0.25}, {"member": "Na", "note": "None was found in each method."}, {"member": "Mg", "note": "None is counted, though there may be one, in each method."}, {"member": "Al", "note": "It is (+1/−1) in r²SCAN+rVV10.", "r²SCAN+rVV10": 0.6, "HSE06": 0.34, "DD-RSH-CAM": 0.37}, {"member": "Si", "note": "None was found in each method."}, {"member": "P", "note": "It is (+1/−1) in r²SCAN+rVV10. None was found in HSE06 and DD-RSH-CAM.", "r²SCAN+rVV10": 1.08}, {"member": "Cl", "note": "It is (+1/−1) in each method.", "r²SCAN+rVV10": 0.39, "HSE06": 0.31, "DD-RSH-CAM": 0.3}, {"member": "K", "note": "None was found in each method."}, {"member": "Ti", "note": "It was also given starting structures that our other runs suggested, which other members may have lacked. At a charge of 0 it has taken one Mo's site in r²SCAN+rVV10, so the atom without a site is the host's.", "r²SCAN+rVV10": 1.06, "HSE06": 0.88, "DD-RSH-CAM": 0.81}, {"member": "Cr", "note": "It is (+1/−1) in HSE06. None is counted, though there may be one, in DD-RSH-CAM. It was also given starting structures that our other runs suggested, which other members may have lacked.", "r²SCAN+rVV10": 0.9, "HSE06": 0.87}, {"member": "Mn", "note": "It isn't settled in DD-RSH-CAM. It was also given starting structures that our other runs suggested, which other members may have lacked.", "r²SCAN+rVV10": 1.17, "HSE06": 0.95}, {"member": "Fe", "note": "It is (+2/−1) in DD-RSH-CAM.", "r²SCAN+rVV10": 1.13, "HSE06": 0.92, "DD-RSH-CAM": 0.77}, {"member": "Co", "r²SCAN+rVV10": 0.79, "HSE06": 1.02, "DD-RSH-CAM": 0.76}, {"member": "Ni", "note": "None was found in r²SCAN+rVV10. It isn't settled in DD-RSH-CAM.", "HSE06": 1.07}, {"member": "Cu", "note": "None was found in each method."}, {"member": "Zn", "note": "None is counted, though there may be one, in each method."}, {"member": "As", "note": "It is (+1/−1) in each method.", "r²SCAN+rVV10": 0.87, "HSE06": 0.91, "DD-RSH-CAM": 0.88}, {"member": "Ru", "r²SCAN+rVV10": 0.72, "HSE06": 0.75, "DD-RSH-CAM": 0.77}, {"member": "Pd", "note": "None is counted, though there may be one, in each method."}, {"member": "Ag", "note": "None was found in each method."}, {"member": "Ta", "note": "It is (+1/−1) in each method. It was also given starting structures that our other runs suggested, which other members may have lacked. At a charge of +1 and −1 it has taken one Mo's site in r²SCAN+rVV10, so the atom without a site is the host's.", "r²SCAN+rVV10": 0.63, "HSE06": 0.44, "DD-RSH-CAM": 0.44}, {"member": "W", "note": "None is counted, though there may be one, in r²SCAN+rVV10. It isn't settled in HSE06 and DD-RSH-CAM. At a charge of −1 the larger supercell gave no usable energy for its lowest state. HSE06 isn't given the part of the larger supercell's change that it has already gained."}, {"member": "Pt", "note": "None is counted, though there may be one, in each method."}, {"member": "Au", "note": "It is (+1/−1) in HSE06.", "r²SCAN+rVV10": 1.0, "HSE06": 1.02, "DD-RSH-CAM": 0.98}], "agreement": {"margin": 0.05, "all methods": {"on_each_member's_sign": {"agree": 16, "disagree": 0}, "on_each_pair's_order": {"agree": 85, "disagree": 13, "too_close_to_tell": 19}}, "r²SCAN+rVV10 against HSE06": {"on_each_member's_sign": {"agree": 15, "disagree": 0}, "on_each_pair's_order": {"agree": 78, "disagree": 10, "too_close_to_tell": 17}, "mean_difference": 0.0813, "mean_absolute_difference_as_percent_of_the_mean_size": 16.9, "mean_absolute_difference_in_changes_between_members_as_percent_of_their_mean_size": 46.5}, "DD-RSH-CAM against HSE06": {"on_each_member's_sign": {"agree": 13, "disagree": 0}, "on_each_pair's_order": {"agree": 64, "disagree": 1, "too_close_to_tell": 13}, "mean_difference": -0.0423, "mean_absolute_difference_as_percent_of_the_mean_size": 8.0, "mean_absolute_difference_in_changes_between_members_as_percent_of_their_mean_size": 23.8}}}, {"quantity": "formation energy from the elements at 0 K, with the Fermi level in mid-gap, in eV", "methods_and_checks": ["The guest comes from its element at 0 K, and any atom that it replaces returns to its own, so no compound limits their chemical potentials. The Fermi level is in the middle of HSE06's gap, and each method has its own lowest charge there. The elements have r²SCAN's structures and magnetic orders in each method, but for weak moments and moves worth under 0.05 eV, and any change that r²SCAN found in a larger supercell is added in each. Unless it's noted otherwise, the r²SCAN and rev-vdW-DF2 values are VASP's, shifted by our DFT code's difference from it on single points in r²SCAN. The HSE06 value comes from the same code and supercells as its levels, with no dispersion forces. The rev-vdW-DF2 value comes from single points in VASP on r²SCAN's structures and spins, at each charge within 0.5 eV of the lowest in r²SCAN. HSE06's and rev-vdW-DF2's formation energies haven't been checked against measurements."], "members": [{"member": "H", "r²SCAN+rVV10": 0.28, "HSE06": 0.45, "rev-vdW-DF2": 0.27}, {"member": "Li", "r²SCAN+rVV10": -0.69, "HSE06": -0.55, "rev-vdW-DF2": -0.57}, {"member": "B", "note": "The charge in mid-gap is +1 in r²SCAN+rVV10, 0 in HSE06, +1 in rev-vdW-DF2.", "r²SCAN+rVV10": 1.29, "HSE06": 1.2, "rev-vdW-DF2": 1.21}, {"member": "C", "r²SCAN+rVV10": 2.69, "HSE06": 2.71, "rev-vdW-DF2": 2.41}, {"member": "N", "note": "It has no larger supercell.", "r²SCAN+rVV10": 1.96, "HSE06": 2.4, "rev-vdW-DF2": 1.74}, {"member": "O", "r²SCAN+rVV10": -0.71, "HSE06": -0.18, "rev-vdW-DF2": -0.92}, {"member": "F", "r²SCAN+rVV10": -1.86, "HSE06": -1.61, "rev-vdW-DF2": -1.95}, {"member": "Na", "r²SCAN+rVV10": -0.12, "HSE06": 0.09, "rev-vdW-DF2": 0.14}, {"member": "Mg", "r²SCAN+rVV10": 0.45, "HSE06": 0.7, "rev-vdW-DF2": 0.61}, {"member": "Al", "r²SCAN+rVV10": 1.72, "rev-vdW-DF2": 1.51}, {"member": "Si", "r²SCAN+rVV10": 1.14, "HSE06": 0.78, "rev-vdW-DF2": 1.06}, {"member": "P", "r²SCAN+rVV10": 0.94, "HSE06": 0.77, "rev-vdW-DF2": 0.83}, {"member": "Cl", "r²SCAN+rVV10": 1.06, "HSE06": 1.21, "rev-vdW-DF2": 0.85}, {"member": "K", "r²SCAN+rVV10": 0.85, "HSE06": 1.09, "rev-vdW-DF2": 0.96}, {"member": "Ti", "note": "HSE06's value rests on elemental Ti, and a hybrid is poorly suited to a metal with partly filled d bands. It was also given starting structures that our other runs suggested, which other members may have lacked. At a charge of 0 it has taken one Mo's site in r²SCAN+rVV10, so the atom without a site is the host's.", "r²SCAN+rVV10": 0.53, "HSE06": 0.18, "rev-vdW-DF2": 0.52}, {"member": "Cr", "note": "The charge in mid-gap is +1 in r²SCAN+rVV10, +1 in HSE06, 0 in rev-vdW-DF2. HSE06's value rests on elemental Cr, and a hybrid is poorly suited to a magnetic metal. It was also given starting structures that our other runs suggested, which other members may have lacked.", "r²SCAN+rVV10": 1.49, "HSE06": 1.22, "rev-vdW-DF2": 1.44}, {"member": "Mn", "note": "HSE06's value rests on elemental Mn, and a hybrid is poorly suited to a magnetic metal. It was also given starting structures that our other runs suggested, which other members may have lacked.", "r²SCAN+rVV10": 0.88, "HSE06": 0.78, "rev-vdW-DF2": 0.8}, {"member": "Fe", "note": "The charge in mid-gap is +1 in r²SCAN+rVV10, 0 in HSE06, +1 in rev-vdW-DF2. HSE06's value rests on elemental Fe, and a hybrid is poorly suited to a magnetic metal.", "r²SCAN+rVV10": 1.34, "HSE06": 1.25, "rev-vdW-DF2": 1.14}, {"member": "Co", "note": "HSE06's value rests on elemental Co, and a hybrid is poorly suited to a magnetic metal.", "r²SCAN+rVV10": 1.43, "HSE06": 1.24, "rev-vdW-DF2": 1.19}, {"member": "Ni", "note": "HSE06's value rests on elemental Ni, and a hybrid is poorly suited to a magnetic metal.", "r²SCAN+rVV10": 0.77, "HSE06": 0.67, "rev-vdW-DF2": 0.74}, {"member": "Cu", "r²SCAN+rVV10": 0.94, "HSE06": 0.86, "rev-vdW-DF2": 1.0}, {"member": "Zn", "r²SCAN+rVV10": 1.36, "HSE06": 1.49, "rev-vdW-DF2": 1.3}, {"member": "As", "r²SCAN+rVV10": 2.21, "HSE06": 2.09, "rev-vdW-DF2": 2.09}, {"member": "Ru", "note": "The charge in mid-gap is 0 in r²SCAN+rVV10, 0 in HSE06, −1 in rev-vdW-DF2. HSE06's value rests on elemental Ru, and a hybrid is poorly suited to a metal with partly filled d bands.", "r²SCAN+rVV10": 2.28, "HSE06": 1.61, "rev-vdW-DF2": 2.27}, {"member": "Pd", "note": "HSE06's value rests on elemental Pd, and a hybrid is poorly suited to a metal with partly filled d bands.", "r²SCAN+rVV10": 0.75, "HSE06": 0.37, "rev-vdW-DF2": 0.77}, {"member": "Ag", "r²SCAN+rVV10": 1.36, "HSE06": 1.38, "rev-vdW-DF2": 1.4}, {"member": "Ta", "note": "The charge in mid-gap is +1 in r²SCAN+rVV10, −1 in HSE06, +1 in rev-vdW-DF2. HSE06's value rests on elemental Ta, and a hybrid is poorly suited to a metal with partly filled d bands. It was also given starting structures that our other runs suggested, which other members may have lacked. At a charge of +1 and −1 it has taken one Mo's site in r²SCAN+rVV10, so the atom without a site is the host's.", "r²SCAN+rVV10": 1.65, "HSE06": 0.99, "rev-vdW-DF2": 1.64}, {"member": "W", "note": "At a charge of −1 the larger supercell gave no usable energy for its lowest state. HSE06 isn't given the part of the larger supercell's change that it has already gained.", "r²SCAN+rVV10": 2.72, "rev-vdW-DF2": 2.6}, {"member": "Pt", "note": "HSE06's value rests on elemental Pt, and a hybrid is poorly suited to a metal with partly filled d bands.", "r²SCAN+rVV10": 1.13, "HSE06": 0.82, "rev-vdW-DF2": 1.21}, {"member": "Au", "r²SCAN+rVV10": 1.68, "HSE06": 1.65, "rev-vdW-DF2": 1.72}], "agreement": {"margin": 0.1, "all methods": {"on_each_member's_sign": {"agree": 29, "disagree": 1}, "on_each_pair's_order": {"agree": 353, "disagree": 21, "too_close_to_tell": 61}}, "rev-vdW-DF2 against r²SCAN+rVV10": {"on_each_member's_sign": {"agree": 29, "disagree": 1}, "on_each_pair's_order": {"agree": 385, "disagree": 2, "too_close_to_tell": 48}, "mean_difference": -0.0513, "mean_absolute_difference_as_percent_of_the_mean_size": 8.7, "mean_absolute_difference_in_changes_between_members_as_percent_of_their_mean_size": 13.7}, "HSE06 against r²SCAN+rVV10": {"on_each_member's_sign": {"agree": 27, "disagree": 0, "too_close_to_tell": 1}, "on_each_pair's_order": {"agree": 315, "disagree": 15, "too_close_to_tell": 48}, "mean_difference": -0.0507, "mean_absolute_difference_as_percent_of_the_mean_size": 19.3, "mean_absolute_difference_in_changes_between_members_as_percent_of_their_mean_size": 31.8}}}, {"quantity": "its charge with the Fermi level in mid-gap", "methods_and_checks": ["Each member is one guest atom in a supercell at one k-point, corrected for the cell's size, and usually by a larger cell in r²SCAN, which in narrow gaps has four. With VASP its structures were searched for in PBEsol and relaxed in r²SCAN, with rVV10 where that is named. The hybrids HSE06 and DD-RSH-CAM, in our DFT code, start mainly from those and from each other's, and r²SCAN's levels are set against HSE06's band edges, so the three aren't independent. Spin–orbit coupling is left out. Where an element has several sites, members may be on different ones. A value that isn't settled is left out, and the members' own records have further doubts. On 104 measured levels r²SCAN was 14% of the gap off on average, which passed our mark. It missed on 3d metals on a site and in Ge. On 105 measured levels HSE06 was 13% of the gap off on average, which passed our mark. It missed on 3d metals on a site, on interstitials and in Ge. On 98 measured levels DD-RSH-CAM was 16% of the gap off on average, which passed our mark. It missed on 3d metals on a site, on interstitials, in Ge, on single acceptors, on interstitial hydrogen and on 3d metals. The tests of the method as it's run here weren't blind: the calculation, and our rules for which values count, were refined after results on those cases had been seen, though nothing was fitted to them. In earlier blind tests against measurement, all three passed our mark on hydrogen and missed it on single donors, and r²SCAN passed it on 3d metals and missed it on single acceptors. In the tallies, a charge of 0 or two equal charges count as too close to tell."], "members": [{"member": "H", "r²SCAN+rVV10": 1.0, "HSE06": 1.0, "DD-RSH-CAM": 1.0}, {"member": "Li", "r²SCAN+rVV10": 1.0, "HSE06": 1.0, "DD-RSH-CAM": 1.0}, {"member": "B", "r²SCAN+rVV10": 1.0, "HSE06": 0.0, "DD-RSH-CAM": 0.0}, {"member": "C", "r²SCAN+rVV10": 0.0, "HSE06": 0.0, "DD-RSH-CAM": 0.0}, {"member": "N", "note": "It has no larger supercell.", "r²SCAN+rVV10": 0.0, "HSE06": 0.0, "DD-RSH-CAM": 0.0}, {"member": "O", "r²SCAN+rVV10": 0.0, "HSE06": 0.0}, {"member": "F", "r²SCAN+rVV10": -1.0, "HSE06": -1.0, "DD-RSH-CAM": -1.0}, {"member": "Na", "r²SCAN+rVV10": 1.0, "HSE06": 1.0, "DD-RSH-CAM": 1.0}, {"member": "Mg", "r²SCAN+rVV10": 2.0, "HSE06": 2.0, "DD-RSH-CAM": 2.0}, {"member": "Al", "r²SCAN+rVV10": 1.0, "DD-RSH-CAM": -1.0}, {"member": "Si", "r²SCAN+rVV10": 0.0, "HSE06": 0.0, "DD-RSH-CAM": 0.0}, {"member": "P", "r²SCAN+rVV10": 1.0, "HSE06": 1.0, "DD-RSH-CAM": 1.0}, {"member": "Cl", "r²SCAN+rVV10": -1.0, "HSE06": -1.0, "DD-RSH-CAM": -1.0}, {"member": "K", "r²SCAN+rVV10": 1.0, "HSE06": 1.0, "DD-RSH-CAM": 1.0}, {"member": "Ti", "note": "It was also given starting structures that our other runs suggested, which other members may have lacked. At a charge of 0 it has taken one Mo's site in r²SCAN+rVV10, so the atom without a site is the host's.", "r²SCAN+rVV10": 0.0, "HSE06": 0.0, "DD-RSH-CAM": 0.0}, {"member": "Cr", "note": "It was also given starting structures that our other runs suggested, which other members may have lacked.", "r²SCAN+rVV10": 1.0, "HSE06": 1.0}, {"member": "Mn", "note": "It was also given starting structures that our other runs suggested, which other members may have lacked.", "r²SCAN+rVV10": 0.0, "HSE06": 0.0}, {"member": "Fe", "r²SCAN+rVV10": 1.0, "HSE06": 0.0, "DD-RSH-CAM": 2.0}, {"member": "Co", "r²SCAN+rVV10": 0.0, "HSE06": 0.0, "DD-RSH-CAM": 0.0}, {"member": "Ni", "r²SCAN+rVV10": 0.0, "HSE06": 0.0}, {"member": "Cu", "r²SCAN+rVV10": 1.0, "HSE06": 1.0, "DD-RSH-CAM": 1.0}, {"member": "Zn", "r²SCAN+rVV10": 1.0, "HSE06": 1.0, "DD-RSH-CAM": 1.0}, {"member": "As", "r²SCAN+rVV10": 1.0, "HSE06": 1.0, "DD-RSH-CAM": 1.0}, {"member": "Ru", "r²SCAN+rVV10": 0.0, "HSE06": 0.0, "DD-RSH-CAM": 0.0}, {"member": "Pd", "r²SCAN+rVV10": 0.0, "HSE06": 0.0, "DD-RSH-CAM": 0.0}, {"member": "Ag", "r²SCAN+rVV10": 1.0, "HSE06": 1.0, "DD-RSH-CAM": 1.0}, {"member": "Ta", "note": "It was also given starting structures that our other runs suggested, which other members may have lacked. At a charge of +1 and −1 it has taken one Mo's site in r²SCAN+rVV10, so the atom without a site is the host's.", "r²SCAN+rVV10": 1.0, "HSE06": -1.0, "DD-RSH-CAM": -1.0}, {"member": "W", "note": "At a charge of −1 the larger supercell gave no usable energy for its lowest state. HSE06 isn't given the part of the larger supercell's change that it has already gained.", "r²SCAN+rVV10": 0.0}, {"member": "Pt", "r²SCAN+rVV10": 0.0, "HSE06": 0.0, "DD-RSH-CAM": 0.0}, {"member": "Au", "r²SCAN+rVV10": 1.0, "HSE06": 1.0, "DD-RSH-CAM": 1.0}], "agreement": {"all methods": {"on_each_member's_sign": {"agree": 14, "disagree": 2, "too_close_to_tell": 13}, "on_each_pair's_order": {"agree": 196, "disagree": 29, "too_close_to_tell": 177}}, "HSE06 against r²SCAN+rVV10": {"on_each_member's_sign": {"agree": 14, "disagree": 1, "too_close_to_tell": 13}, "on_each_pair's_order": {"agree": 196, "disagree": 11, "too_close_to_tell": 171}, "mean_difference": -0.143, "mean_absolute_difference_as_percent_of_the_mean_size": 22.2, "mean_absolute_difference_in_changes_between_members_as_percent_of_their_mean_size": 37.2}, "DD-RSH-CAM against r²SCAN+rVV10": {"on_each_member's_sign": {"agree": 14, "disagree": 2, "too_close_to_tell": 9}, "on_each_pair's_order": {"agree": 151, "disagree": 16, "too_close_to_tell": 133}, "mean_difference": -0.16, "mean_absolute_difference_as_percent_of_the_mean_size": 33.3, "mean_absolute_difference_in_changes_between_members_as_percent_of_their_mean_size": 61.8}}}, {"quantity": "the distance from the guest to its nearest atom at that charge, in Å", "methods_and_checks": ["It is VASP's, in the first supercell, after a search in PBEsol, and wasn't checked against measurement. Each functional relaxes from the last one's structure, and stops once it's predicted to gain under 8 meV more (16 in r²SCAN, after its first step), so distances may be a few hundredths of an Å off its own minimum, or still the last one's."], "members": [{"member": "H", "r²SCAN+rVV10": 1.97}, {"member": "Li", "r²SCAN+rVV10": 2.75}, {"member": "B", "r²SCAN+rVV10": 2.07}, {"member": "C", "r²SCAN+rVV10": 2.15}, {"member": "N", "note": "It has no larger supercell.", "r²SCAN+rVV10": 2.07}, {"member": "O", "r²SCAN+rVV10": 2.06}, {"member": "F", "r²SCAN+rVV10": 2.68}, {"member": "Na", "r²SCAN+rVV10": 2.83}, {"member": "Mg", "r²SCAN+rVV10": 2.8}, {"member": "Al", "r²SCAN+rVV10": 2.77}, {"member": "Si", "r²SCAN+rVV10": 2.35}, {"member": "P", "r²SCAN+rVV10": 2.3}, {"member": "Cl", "r²SCAN+rVV10": 2.9}, {"member": "K", "r²SCAN+rVV10": 2.95}, {"member": "Ti", "note": "It was also given starting structures that our other runs suggested, which other members may have lacked. At a charge of 0 it has taken one Mo's site in r²SCAN+rVV10, so the atom without a site is the host's.", "r²SCAN+rVV10": 2.43}, {"member": "Cr", "note": "It was also given starting structures that our other runs suggested, which other members may have lacked.", "r²SCAN+rVV10": 2.76}, {"member": "Mn", "note": "It was also given starting structures that our other runs suggested, which other members may have lacked.", "r²SCAN+rVV10": 2.38}, {"member": "Fe", "r²SCAN+rVV10": 2.37}, {"member": "Co", "r²SCAN+rVV10": 2.34}, {"member": "Ni", "r²SCAN+rVV10": 2.4}, {"member": "Cu", "r²SCAN+rVV10": 2.46}, {"member": "Zn", "r²SCAN+rVV10": 2.76}, {"member": "As", "r²SCAN+rVV10": 2.37}, {"member": "Ru", "r²SCAN+rVV10": 2.61}, {"member": "Pd", "r²SCAN+rVV10": 2.51}, {"member": "Ag", "r²SCAN+rVV10": 2.81}, {"member": "Ta", "note": "It was also given starting structures that our other runs suggested, which other members may have lacked. At a charge of +1 and −1 it has taken one Mo's site in r²SCAN+rVV10, so the atom without a site is the host's.", "r²SCAN+rVV10": 2.51}, {"member": "W", "note": "At a charge of −1 the larger supercell gave no usable energy for its lowest state. HSE06 isn't given the part of the larger supercell's change that it has already gained.", "r²SCAN+rVV10": 2.59}, {"member": "Pt", "r²SCAN+rVV10": 2.5}, {"member": "Au", "r²SCAN+rVV10": 2.52}]}]}